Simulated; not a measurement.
{"series": "Exchange of X in SiMe3X with HF, in the gas", "what_changes": "the ligand X", "about": "These values are gathered from the members' own records, and the series may have further members that aren't given here. A pair of members is compared in the methods that have both. The methods disagree on it if two put it in opposite orders, each by more than any stated margin, and it's otherwise too close to tell if one is within that margin. Signs are counted likewise. A percentage is null where the mean size is within the margin. Agreement between methods doesn't show that they're right.", "quantities": [{"quantity": "the reaction's enthalpy at 298 K, in kJ/mol", "methods_and_checks": ["Single points, in Gaussian bases, on PBE0-D3(BJ) structures, with shared vibrational and spin–orbit terms. CCSD(T) is in a triple-zeta basis, with MP2's correction to quadruple zeta. A member may never have been made. The check that follows covers only the members that are marked as within it. On 30 measured exchange enthalpies (nearly all the mean, per ligand, of replacing all of a centre's halides, methyls or hydrides with HF or water), ωB97M-V is off by a mean of 5 kJ/mol (11%), and passes the marks that were set beforehand."], "members": [{"member": "SiHMe3 (X = H)", "note": "It's within the check.", "ωB97M-V": -142.0, "PBE0-D3(BJ)": -131.3, "r²SCAN-D4": -147.8, "ωB97M(2)": -139.8, "CCSD(T)": -140.9}, {"member": "SiMe4 (X = Me)", "note": "It's within the check.", "ωB97M-V": -152.7, "PBE0-D3(BJ)": -143.6, "r²SCAN-D4": -157.8, "ωB97M(2)": -152.4, "CCSD(T)": -152.3}, {"member": "SiMe3Cl (X = Cl)", "note": "It's within the check.", "ωB97M-V": -39.3, "PBE0-D3(BJ)": -31.4, "r²SCAN-D4": -41.3, "ωB97M(2)": -39.0, "CCSD(T)": -40.6}, {"member": "SiMe3(NMe2) (X = NMe2, dimethylamido)", "ωB97M-V": -95.1, "PBE0-D3(BJ)": -90.4, "r²SCAN-D4": -100.6, "ωB97M(2)": -94.0, "CCSD(T)": -92.5}, {"member": "SiMe3(NEt2) (X = NEt2, diethylamido)", "ωB97M-V": -98.6, "PBE0-D3(BJ)": -94.6, "r²SCAN-D4": -106.2, "ωB97M(2)": -98.3, "CCSD(T)": -96.2}, {"member": "SiMe3(NC4H8) (X = NC4H8, pyrrolidino)", "ωB97M-V": -88.4, "PBE0-D3(BJ)": -83.3, "r²SCAN-D4": -93.8, "ωB97M(2)": -86.7, "CCSD(T)": -85.9}, {"member": "SiMe3(NHSiMe3) (X = NHSiMe3, trimethylsilylamido)", "ωB97M-V": -79.9, "PBE0-D3(BJ)": -73.8, "r²SCAN-D4": -85.1, "ωB97M(2)": -79.0, "CCSD(T)": -76.6}, {"member": "SiMe3(OMe) (X = OMe, methoxo)", "ωB97M-V": -45.9, "PBE0-D3(BJ)": -44.4, "r²SCAN-D4": -48.6, "ωB97M(2)": -44.9, "CCSD(T)": -43.4}, {"member": "SiMe3(OEt) (X = OEt, ethoxo)", "ωB97M-V": -45.0, "PBE0-D3(BJ)": -43.4, "r²SCAN-D4": -47.9, "ωB97M(2)": -43.7, "CCSD(T)": -42.1}], "agreement": {"margin": 4.0, "all methods": {"on_each_member's_sign": {"agree": 9, "disagree": 0}, "on_each_pair's_order": {"agree": 32, "disagree": 0, "too_close_to_tell": 4}}, "PBE0-D3(BJ) against ωB97M-V": {"on_each_member's_sign": {"agree": 9, "disagree": 0}, "on_each_pair's_order": {"agree": 34, "disagree": 0, "too_close_to_tell": 2}, "mean_difference": 5.63, "mean_absolute_difference_as_percent_of_the_mean_size": 6.4, "mean_absolute_difference_in_changes_between_members_as_percent_of_their_mean_size": 7.9}, "r²SCAN-D4 against ωB97M-V": {"on_each_member's_sign": {"agree": 9, "disagree": 0}, "on_each_pair's_order": {"agree": 34, "disagree": 0, "too_close_to_tell": 2}, "mean_difference": -4.69, "mean_absolute_difference_as_percent_of_the_mean_size": 5.4, "mean_absolute_difference_in_changes_between_members_as_percent_of_their_mean_size": 4.3}, "ωB97M(2) against ωB97M-V": {"on_each_member's_sign": {"agree": 9, "disagree": 0}, "on_each_pair's_order": {"agree": 34, "disagree": 0, "too_close_to_tell": 2}, "mean_difference": 1.01, "mean_absolute_difference_as_percent_of_the_mean_size": 1.2, "mean_absolute_difference_in_changes_between_members_as_percent_of_their_mean_size": 1.6}, "CCSD(T) against ωB97M-V": {"on_each_member's_sign": {"agree": 9, "disagree": 0}, "on_each_pair's_order": {"agree": 32, "disagree": 0, "too_close_to_tell": 4}, "mean_difference": 1.82, "mean_absolute_difference_as_percent_of_the_mean_size": 2.4, "mean_absolute_difference_in_changes_between_members_as_percent_of_their_mean_size": 3.4}}}, {"quantity": "the saddle point's enthalpy over the separate reactants at 298 K, in kJ/mol", "methods_and_checks": ["Single points, in Gaussian bases, on PBE0-D3(BJ) structures, with shared vibrational and spin–orbit terms. CCSD(T) is in a triple-zeta basis, with MP2's correction to quadruple zeta. A member may never have been made. The check that follows covers only the members that are marked as within it. A check on 9 measured activation energies (of β-hydride elimination from alkyls of B, Al and Ga, and of the decay of SiH4, Si2H6 and GeH4) missed its marks, as only 5 gave a saddle in PBE0. With ωB97M-V added for such saddles, 9 of the same cases give one, and ωB97M-V is off by a mean of 10 kJ/mol (6.3%), and most on Si2H6, whose saddle lies under its products. Its changes between like molecules are 83% off, and too few are clear for a verdict. Any complex of the two reactants isn't calculated here. Where a Lewis acid meets a base such as NH3 or H2O, the barrier from their complex can be higher by 100 kJ/mol or more."], "members": [{"member": "SiHMe3 (X = H)", "ωB97M-V": 112.1, "PBE0-D3(BJ)": 109.0, "r²SCAN-D4": 96.1, "ωB97M(2)": 119.6, "CCSD(T)": 126.0}, {"member": "SiMe4 (X = Me)", "ωB97M-V": 141.2, "PBE0-D3(BJ)": 138.3, "r²SCAN-D4": 126.3, "ωB97M(2)": 149.5, "CCSD(T)": 155.3}, {"member": "SiMe3Cl (X = Cl)", "ωB97M-V": 105.4, "PBE0-D3(BJ)": 105.5, "r²SCAN-D4": 96.0, "ωB97M(2)": 114.5, "CCSD(T)": 119.2}, {"member": "SiMe3(NMe2) (X = NMe2, dimethylamido)", "ωB97M-V": 8.5, "PBE0-D3(BJ)": 10.0, "r²SCAN-D4": 1.9, "ωB97M(2)": 11.2, "CCSD(T)": 17.1}, {"member": "SiMe3(NEt2) (X = NEt2, diethylamido)", "ωB97M-V": 10.9, "PBE0-D3(BJ)": 13.3, "r²SCAN-D4": 4.4, "ωB97M(2)": 14.1, "CCSD(T)": 20.5}, {"member": "SiMe3(NC4H8) (X = NC4H8, pyrrolidino)", "ωB97M-V": 5.9, "PBE0-D3(BJ)": 7.4, "r²SCAN-D4": -0.2, "ωB97M(2)": 9.5, "CCSD(T)": 15.8}, {"member": "SiMe3(NHSiMe3) (X = NHSiMe3, trimethylsilylamido)", "ωB97M-V": 41.3, "PBE0-D3(BJ)": 40.6, "r²SCAN-D4": 33.4, "ωB97M(2)": 46.4, "CCSD(T)": 53.6}, {"member": "SiMe3(OMe) (X = OMe, methoxo)", "ωB97M-V": 65.9, "PBE0-D3(BJ)": 67.5, "r²SCAN-D4": 59.9, "ωB97M(2)": 71.4, "CCSD(T)": 76.1}, {"member": "SiMe3(OEt) (X = OEt, ethoxo)", "ωB97M-V": 64.9, "PBE0-D3(BJ)": 66.3, "r²SCAN-D4": 58.9, "ωB97M(2)": 70.6, "CCSD(T)": 75.1}], "agreement": {"margin": 4.0, "all methods": {"on_each_member's_sign": {"agree": 7, "disagree": 0, "too_close_to_tell": 2}, "on_each_pair's_order": {"agree": 32, "disagree": 0, "too_close_to_tell": 4}}, "PBE0-D3(BJ) against ωB97M-V": {"on_each_member's_sign": {"agree": 9, "disagree": 0}, "on_each_pair's_order": {"agree": 32, "disagree": 0, "too_close_to_tell": 4}, "mean_difference": 0.2, "mean_absolute_difference_as_percent_of_the_mean_size": 2.7, "mean_absolute_difference_in_changes_between_members_as_percent_of_their_mean_size": 3.9}, "r²SCAN-D4 against ωB97M-V": {"on_each_member's_sign": {"agree": 7, "disagree": 0, "too_close_to_tell": 2}, "on_each_pair's_order": {"agree": 32, "disagree": 0, "too_close_to_tell": 4}, "mean_difference": -8.82, "mean_absolute_difference_as_percent_of_the_mean_size": 14.3, "mean_absolute_difference_in_changes_between_members_as_percent_of_their_mean_size": 7.0}, "ωB97M(2) against ωB97M-V": {"on_each_member's_sign": {"agree": 9, "disagree": 0}, "on_each_pair's_order": {"agree": 33, "disagree": 0, "too_close_to_tell": 3}, "mean_difference": 5.63, "mean_absolute_difference_as_percent_of_the_mean_size": 9.1, "mean_absolute_difference_in_changes_between_members_as_percent_of_their_mean_size": 4.6}, "CCSD(T) against ωB97M-V": {"on_each_member's_sign": {"agree": 9, "disagree": 0}, "on_each_pair's_order": {"agree": 33, "disagree": 0, "too_close_to_tell": 3}, "mean_difference": 11.4, "mean_absolute_difference_as_percent_of_the_mean_size": 18.4, "mean_absolute_difference_in_changes_between_members_as_percent_of_their_mean_size": 4.2}}}]}